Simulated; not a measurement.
{"series": "Guests making the same hops into vacancies of amorphous NbN, in which only the guest changes", "guest": "Sn", "host": "amorphous NbN", "what": "One Sn atom on a site of Nb, hopping into a vacancy of that site's element beside it. A real glass needn't diffuse by vacancies, which can close up, above all when it's warm.", "method": "Plane-wave PAW DFT in our DFT code, in neutral cells at the host's own lattice, with a Gaussian smearing of 0.1 eV and no vibrational terms. r²SCAN relaxed the atoms to about 0.025 eV/Å, and ran climbing-image elastic bands to 0.06, at the one k-point (¼, ¼, ¼) and without the program's default test that a top has only one unstable direction. Its energies are single points with a search for lower electronic states, on a shifted 2×2×2 mesh, with a smooth cutoff centred on 510 eV, and are extrapolated to no smearing. PBEsol and RPBE have the same structures, scaled to the host's volume in that functional, with no relaxation or search of their own, so a very low barrier can come out negative. They start from r²SCAN's state, or for a foreign guest from V to Ni afresh, with a moment on it.", "search": "The learned potential PET-MAD-S 1.6 tried 24 random vacancies, each with up to three of its nearest like atoms. 23 stayed open at both ends of a hop with a barrier, and each took its easiest such hop. r²SCAN ran 12 of them for the host's own atom, and these are among those that it confirmed. So they aren't a fair sample of all its sites, and probably favour that atom over a guest. A guest starts from that atom's band. The potential also relaxed three bowed paths for it, and r²SCAN ran the lowest that went another way, if that was about as low. Other neighbours' hops, and the vacancy's way back round the guest, weren't tried.", "definitions": "The substitution energy is that of exchanging a host atom for the guest, with both elements as reservoirs. It and the binding count from any lower state to which the host relaxed once its atom was put back (host_settled_by_eV). A vacancy's formation energy is against its own element too. The binding is positive where the guest makes the vacancy cheaper to form. The barrier is the path's top over its start. The activation over the host's own atom is the guest's barrier, less that atom's on the same hop and less the binding. An element's reference is its crystal, relaxed in each functional: white (β) Sn; body-centred cubic Nb. A rate is (kT/h) exp(−barrier/kT), with that prefactor assumed, for a guest that is already at the start. It ignores the hop back, and so is no rate of diffusion. Neighbours lie within 0.45 Å of the sum of the two covalent radii. Charges and volumes are Bader's, and are null where the program warned of unstable basins at or beside the guest, and for Be, whose charges proved erratic. Moments are Hirshfeld's, and in a host that is otherwise no magnet a small one on the cell alone may be an artefact. atoms_near lists those within 3.6 Å of the guest, by their x, y and z from it in Å. band is at the one k-point, and gives each image's distance of the guest from its start in Å, and its energy in eV. Of the other bands, an unfinished one was usually stopped as too high, so its top is no saddle, and one to no well ends under 0.05 eV below its top. band's_warnings are the program's own codes. estimated_change_at_a_relaxed_volume_eV comes from the pressures and the bulk modulus, and isn't included in any value.", "lab_check": "This sort of host hasn't been checked. In metallic glasses, changes between guests in the main method's mean activation over the host's own atom missed those in measured activation energies of diffusion by 105% of their size.", "known_errors": "Sites differ, and one guest's barriers in one host scatter by a median 60% of their mean. A missed path leaves a barrier too high. Twice as many bowed paths from another seed moved 48 barriers by a mean of 0.000 eV (0.0% of their mean size). Going from the one k-point to the mesh moved 1309 barriers of voids and vacancies by a mean of 0.05 eV (5% of their mean size), and a 3×3×3 mesh then moved 16 voids' barriers by a mean of 0.02 eV (1% of their mean size). VASP's r²SCAN, on the same structures, differed from 23 barriers by a mean of 0.005 eV (0.5% of their mean size). The test of a top's order left 13 voids' barriers unchanged, 12 of them in metallic glasses. Three more, in trial cells of nitrides, gave no comparison, as the repeat found a lower start. No larger cell was tried.", "the_host": {"cells": "3 periodic cells with no surface, chosen from four or five for a low energy and no strong Bragg peak, though so small a cell can be partly ordered or demixed. Learned potentials quenched them from the melt (NEP89, under 1 GPa, at about 100 K/ps; PET-MAD-S 1.6 at about 200 K/ps), with springs to keep hot anions from pairing. The learned PET-MAD-S 1.6 annealed each briefly and kept whichever of 500 or more local disturbances, swaps of unlike atoms among them, lowered it, and r²SCAN relaxed it to about zero stress. Such a glass can still settle further, and a deposited film can be more porous, less pure or crystalline.", "atoms_in_a_cell": {"N": 56, "Nb": 56}, "in_r²SCAN_without_spin": {"density_g_cm3": 7.47, "one_cell's_rough_bulk_modulus_GPa": 240, "states_at_the_Fermi_level_per_eV_and_atom": 0.36, "mean_Bader_charges_e": {"N": -1.64, "Nb": 1.64}}}, "over_the_hops": {"on_Nb_sites": {"substitution_energy_eV": {"count": 4, "mean": {"r²SCAN": 3.71, "PBEsol": 3.75, "RPBE": 3.53}, "r²SCAN's_range": [3.14, 3.97], "r²SCAN's_standard_error": 0.2, "methods'_agreement_beyond_0.05_eV": {"on_each_member's_sign": {"agree": 4, "disagree": 0}, "on_each_pair's_order": {"agree": 5, "disagree": 0, "too_close_to_tell": 1}}}, "binding_to_the_vacancy_eV": {"count": 3, "mean": {"r²SCAN": 0.38, "PBEsol": 0.36, "RPBE": 0.33}, "r²SCAN's_range": [0.07, 0.83], "r²SCAN's_standard_error": 0.23, "methods'_agreement_beyond_0.05_eV": {"on_each_member's_sign": {"agree": 3, "disagree": 0}, "on_each_pair's_order": {"agree": 3, "disagree": 0}}}, "barrier_eV": {"count": 3, "mean": {"r²SCAN": 0.8, "PBEsol": 0.72, "RPBE": 0.74}, "r²SCAN's_range": [0.33], "r²SCAN's_standard_error": 0.35, "methods'_agreement_beyond_0.05_eV": {"on_each_member's_sign": {"agree": 3, "disagree": 0}, "on_each_pair's_order": {"agree": 3, "disagree": 0}}}, "activation_over_the_host's_own_atom_eV": {"count": 3, "mean": {"r²SCAN": -1.31, "RPBE": -1.34}, "r²SCAN's_range": [-1.92, -0.1], "r²SCAN's_standard_error": 0.61, "methods'_agreement_beyond_0.05_eV": {"on_each_member's_sign": {"agree": 3, "disagree": 0}, "on_each_pair's_order": {"agree": 2, "disagree": 0, "too_close_to_tell": 1}}}}}, "hops": [{"hop": 1, "cell": 1, "between_sites_of": "Nb", "barrier_eV": {"r²SCAN": 0.33, "PBEsol": 0.21, "RPBE": 0.25}, "end_over_start_eV": {"r²SCAN": 0.02, "PBEsol": 0.04, "RPBE": 0.07}, "substitution_energy_eV": {"r²SCAN": 3.97, "PBEsol": 3.88, "RPBE": 3.81}, "binding_to_the_vacancy_eV": {"r²SCAN": 0.24, "PBEsol": 0.24, "RPBE": 0.19}, "activation_over_the_host's_own_atom_eV": {"r²SCAN": -1.92, "PBEsol": -2.12, "RPBE": -2.03}, "barrier_of_the_host's_own_atom_eV": {"r²SCAN": 2.01, "PBEsol": 2.09, "RPBE": 2.08}, "vacancy's_formation_energy_with_no_guest_eV": {"r²SCAN": 2.14, "PBEsol": 2.45, "RPBE": 1.7}, "log10_of_the_hop's_rate_per_s": {"100 °C": {"r²SCAN": 8.5, "PBEsol": 10.0, "RPBE": 9.6}, "400 °C": {"r²SCAN": 10.7, "PBEsol": 11.6, "RPBE": 11.3, "spread": 0.9}}, "in_r²SCAN": {"with_no_vacancy": {"distance_from_the_site_Å": 0.1, "neighbours": {"N": {"count": 5, "shortest_Å": 2.29, "mean_Å": 2.37}, "Nb": {"count": 10, "shortest_Å": 2.84, "mean_Å": 3.08}}, "charge_e": 0.84, "volume_Å³": 15.4, "moment_μB": 0.0}, "at_the_start": {"neighbours": {"N": {"count": 5, "shortest_Å": 2.16, "mean_Å": 2.39}, "Nb": {"count": 9, "shortest_Å": 3.03, "mean_Å": 3.15}}, "charge_e": 1.01, "volume_Å³": 17.1, "moment_μB": 0.0, "atoms_near": "N 0.94 0.97 1.68; N -0.59 2.13 -0.64; N 0.65 -2.21 -0.68; N -0.87 -1.12 2.09; N -1.04 -0.40 -2.29; Nb -2.72 -0.91 0.96; Nb 1.03 -0.93 -2.69; Nb -2.32 1.94 0.64; Nb 0.89 1.95 -2.26; Nb -1.42 -2.37 -1.48; Nb -0.32 -2.94 1.14; Nb 0.87 2.94 0.81; Nb -0.68 0.81 2.99; N 2.59 0.33 -2.22; N -3.37 0.42 -0.67; N 2.37 2.46 -0.59; Nb -2.12 1.62 -2.22; Nb 2.49 -2.51 0.16"}, "at_the_top": {"neighbours": {"N": {"count": 3, "shortest_Å": 2.05, "mean_Å": 2.34}, "Nb": {"count": 6, "shortest_Å": 2.98, "mean_Å": 3.12}}, "charge_e": 1.09, "volume_Å³": 18.1, "moment_μB": 0.0, "atoms_near": "N 0.22 1.13 1.69; N -0.16 -2.31 -0.88; N -1.31 2.03 -0.69; N -1.61 -1.03 1.86; N -1.75 -0.41 -2.34; Nb 0.30 -0.95 -2.81; Nb 1.72 -2.45 0.01; N 1.87 0.35 -2.34; N 1.63 2.45 -0.67; Nb 0.15 1.95 -2.36; Nb 0.11 3.00 0.72; Nb -1.08 -2.86 1.00; Nb -1.44 0.84 2.89; N 3.24 -1.09 -0.07"}, "moving_most_across_the_top": "the guest", "at_the_end": {"neighbours": {"N": {"count": 2, "shortest_Å": 2.03, "mean_Å": 2.17}, "Nb": {"count": 6, "shortest_Å": 2.76, "mean_Å": 3.06}}, "charge_e": 1.06, "volume_Å³": 17.2, "moment_μB": 0.0}, "jump_Å": 1.72, "neighbours_left_behind": 10, "other_atoms_that_moved_over_1_Å": [], "band": [[0.0, 0.0], [0.1, 0.03], [0.3, 0.14], [0.5, 0.27], [0.7, 0.33], [1.0, 0.27], [1.2, 0.18], [1.4, 0.08], [1.6, 0.04], [1.7, 0.0], [1.7, -0.01]], "moved_with_spin": false, "rise_in_the_cell's_pressure_from_start_to_top_GPa": -0.1, "estimated_change_at_a_relaxed_volume_eV": {"barrier": 0.0}}}, {"hop": 2, "cell": 1, "between_sites_of": "Nb", "doubts": ["Some of these results are doubtful; see the notes after them."], "barrier_eV": {"PBEsol": 1.37, "RPBE": 1.45}, "end_over_start_eV": {"r²SCAN": 1.14, "PBEsol": 1.01, "RPBE": 1.11}, "substitution_energy_eV": {"r²SCAN": 3.97, "PBEsol": 4.06, "RPBE": 3.83}, "binding_to_the_vacancy_eV": {"r²SCAN": 0.83, "PBEsol": 0.67, "RPBE": 0.72}, "activation_over_the_host's_own_atom_eV": {"r²SCAN": -0.1, "PBEsol": -0.21, "RPBE": -0.17}, "barrier_of_the_host's_own_atom_eV": {"r²SCAN": 0.76, "PBEsol": 0.9, "RPBE": 0.91}, "vacancy's_formation_energy_with_no_guest_eV": {"r²SCAN": 1.62, "PBEsol": 2.1, "RPBE": 1.29}, "log10_of_the_hop's_rate_per_s": {"100 °C": {"r²SCAN": -7.3, "PBEsol": -5.6, "RPBE": -6.7, "spread": 1.7}, "400 °C": {"r²SCAN": 1.9, "PBEsol": 2.9, "RPBE": 2.3, "spread": 1.0}}, "in_r²SCAN": {"with_no_vacancy": {"distance_from_the_site_Å": 0.1, "neighbours": {"N": {"count": 3, "shortest_Å": 2.13, "mean_Å": 2.2}, "Nb": {"count": 10, "shortest_Å": 2.76, "mean_Å": 3.08}}, "charge_e": 0.96, "volume_Å³": 15.1, "moment_μB": 0.0}, "at_the_start": {"neighbours": {"N": {"count": 3, "shortest_Å": 2.09, "mean_Å": 2.25}, "Nb": {"count": 8, "shortest_Å": 2.83, "mean_Å": 3.04}}, "charge_e": 0.87, "volume_Å³": 16.3, "moment_μB": 0.0, "atoms_near": "N -1.06 0.07 -1.80; N -1.87 -0.35 1.06; N 0.97 2.20 -0.70; N 1.77 -0.53 -1.86; Nb 2.18 -1.80 -0.19; Nb 1.38 -0.69 2.39; Nb -1.24 1.10 2.38; N 0.69 -2.48 1.50; Nb 1.23 2.31 1.44; Nb 0.03 -1.87 -2.42; Nb 0.32 1.57 -2.66; N 2.77 0.96 1.05; Nb -2.69 -1.51 -0.59; N -1.33 2.72 0.95; Nb -1.34 -1.81 2.58; Nb 3.00 1.18 -1.32; N 0.72 1.23 3.30"}, "at_the_top": {"neighbours": {"N": {"count": 3, "shortest_Å": 2.06, "mean_Å": 2.15}, "Nb": {"count": 6, "shortest_Å": 2.93, "mean_Å": 3.18}}, "charge_e": 1.3, "volume_Å³": 17.4, "moment_μB": 0.0, "atoms_near": "N -0.52 -1.03 1.70; N 0.04 1.63 1.47; N -0.30 -1.45 -1.63; N 2.15 1.31 -0.48; Nb 1.56 0.59 -2.41; N -2.92 -0.93 -0.40; Nb 2.28 1.31 1.66; Nb 0.64 3.02 -0.53; N 0.05 2.18 -2.33; Nb -1.75 -2.67 -0.68; Nb -2.73 -0.95 1.64; Nb -0.32 0.53 3.27; N 2.55 -1.44 -1.63; N -2.75 2.16 -0.49"}, "moving_most_across_the_top": "the guest", "at_the_end": {"neighbours": {"N": {"count": 3, "shortest_Å": 2.15, "mean_Å": 2.19}, "Nb": {"count": 6, "shortest_Å": 2.87, "mean_Å": 3.12}}, "charge_e": 1.22, "volume_Å³": 16.3, "moment_μB": 0.0}, "jump_Å": 2.11, "neighbours_left_behind": 6, "other_atoms_that_moved_over_1_Å": [], "band": [[0.0, 0.0], [0.0, 0.06], [0.0, 0.15], [0.1, 0.28], [0.3, 0.46], [0.7, 0.92], [1.1, 1.26], [1.4, 1.48], [1.9, 1.26], [2.1, 1.08]], "moved_with_spin": false, "rise_in_the_cell's_pressure_from_start_to_top_GPa": 0.37, "estimated_change_at_a_relaxed_volume_eV": {"barrier": -0.01}}, "notes_on_the_results": {"doubts": ["At the start, a host atom lies over 1 Å from its place in the hop of the host's own atom.", "At the end, a host atom lies over 1 Å from its place in the hop of the host's own atom."]}}, {"hop": 3, "cell": 2, "between_sites_of": "Nb", "barrier_eV": {"r²SCAN": 0.59, "PBEsol": 0.58, "RPBE": 0.52}, "end_over_start_eV": {"r²SCAN": 0.36, "PBEsol": 0.31, "RPBE": 0.34}, "substitution_energy_eV": {"r²SCAN": 3.78, "PBEsol": 3.76, "RPBE": 3.42}, "binding_to_the_vacancy_eV": {"r²SCAN": 0.07, "PBEsol": 0.17, "RPBE": 0.07}, "activation_over_the_host's_own_atom_eV": {"r²SCAN": -1.91, "PBEsol": -2.16, "RPBE": -1.83}, "barrier_of_the_host's_own_atom_eV": {"r²SCAN": 2.43, "PBEsol": 2.58, "RPBE": 2.27}, "vacancy's_formation_energy_with_no_guest_eV": {"r²SCAN": 0.37, "PBEsol": 0.47, "RPBE": -0.12}, "log10_of_the_hop's_rate_per_s": {"100 °C": {"r²SCAN": 5.0, "PBEsol": 5.0, "RPBE": 5.9, "spread": 0.9}, "400 °C": {"r²SCAN": 8.8, "PBEsol": 8.8, "RPBE": 9.3, "spread": 0.5}}, "in_r²SCAN": {"with_no_vacancy": {"distance_from_the_site_Å": 0.3, "neighbours": {"N": {"count": 4, "shortest_Å": 2.16, "mean_Å": 2.35}, "Nb": {"count": 8, "shortest_Å": 2.76, "mean_Å": 3.23}}, "charge_e": 1.21, "volume_Å³": 15.6, "moment_μB": 0.0}, "at_the_start": {"neighbours": {"N": {"count": 4, "shortest_Å": 2.26, "mean_Å": 2.33}, "Nb": {"count": 7, "shortest_Å": 3.1, "mean_Å": 3.24}}, "charge_e": 1.25, "volume_Å³": 17.5, "moment_μB": 0.0, "atoms_near": "N 1.80 1.15 -0.73; N -1.48 0.92 1.49; N -1.93 -1.20 -0.72; N 0.77 -2.27 -0.05; N 1.58 0.04 2.13; Nb -1.84 0.01 -2.50; Nb 0.92 0.99 -2.81; N -1.00 -1.99 2.19; Nb -0.70 -2.71 -1.40; Nb -3.20 0.51 0.05; N -2.26 1.80 -1.55; Nb 2.59 1.68 1.13; Nb 0.18 1.47 3.02; Nb 2.57 -1.77 1.47; Nb 3.38 -0.22 -0.99"}, "at_the_top": {"neighbours": {"N": {"count": 2, "shortest_Å": 2.21, "mean_Å": 2.21}, "Nb": {"count": 5, "shortest_Å": 2.98, "mean_Å": 3.08}}, "charge_e": 0.98, "volume_Å³": 19.9, "moment_μB": 0.0, "atoms_near": "N 2.10 0.05 -0.68; N -1.39 -0.10 1.72; N -2.13 0.82 -1.40; N -1.67 -2.18 -0.53; Nb 1.16 -0.06 -2.74; Nb -1.64 -1.00 -2.31; Nb 2.74 0.62 1.28; N 1.80 -1.03 2.30; Nb -3.05 -0.55 0.19; N 0.90 2.08 -2.27; Nb 0.37 0.42 3.18; N 1.48 2.06 2.16; N -1.38 2.92 1.11; N 1.07 -3.36 0.13"}, "moving_most_across_the_top": "the guest", "at_the_end": {"neighbours": {"N": {"count": 2, "shortest_Å": 2.21, "mean_Å": 2.26}, "Nb": {"count": 7, "shortest_Å": 2.99, "mean_Å": 3.21}}, "charge_e": 0.97, "volume_Å³": 19.4, "moment_μB": 0.0}, "jump_Å": 1.84, "neighbours_left_behind": 4, "other_atoms_that_moved_over_1_Å": [], "band": [[0.0, 0.0], [0.2, 0.06], [0.5, 0.24], [0.8, 0.47], [1.1, 0.55], [1.4, 0.49], [1.6, 0.42], [1.8, 0.4], [1.8, 0.38]], "moved_with_spin": false, "rise_in_the_cell's_pressure_from_start_to_top_GPa": 0.27, "estimated_change_at_a_relaxed_volume_eV": {"barrier": -0.01}}}, {"hop": 4, "cell": 3, "between_sites_of": "Nb", "no_barrier": "From both sites the guest relaxed to within 1 Å of one place, so it makes no hop between them.", "no_binding": "The guest's places with and without the vacancy are 2.4 Å apart, so the difference between two sites would count as binding.", "doubts": ["At the start, the guest lies over 1 Å from its place in the hop of the host's own atom."], "substitution_energy_eV": {"r²SCAN": 3.14, "PBEsol": 3.32, "RPBE": 3.05}, "barrier_of_the_host's_own_atom_eV": {"r²SCAN": 0.47, "PBEsol": 0.57, "RPBE": 0.51}, "vacancy's_formation_energy_with_no_guest_eV": {"r²SCAN": 1.53, "PBEsol": 1.88, "RPBE": 1.11}, "in_r²SCAN": {"with_no_vacancy": {"distance_from_the_site_Å": 0.4, "neighbours": {"N": {"count": 3, "shortest_Å": 2.25, "mean_Å": 2.3}, "Nb": {"count": 7, "shortest_Å": 2.76, "mean_Å": 2.95}}, "charge_e": 0.64, "volume_Å³": 17.8, "moment_μB": 0.0}, "at_the_start": {"neighbours": {"N": {"count": 1, "shortest_Å": 2.16, "mean_Å": 2.16}, "Nb": {"count": 5, "shortest_Å": 2.83, "mean_Å": 3.01}}, "charge_e": 0.17, "volume_Å³": 23.3, "moment_μB": 0.0, "atoms_near": "N -0.40 -1.21 -1.74; N -0.30 -2.23 1.40; Nb 2.45 1.29 0.55; Nb -0.76 2.75 -0.58; Nb -0.68 -0.81 2.73; Nb 0.40 1.09 -2.69; N -2.04 0.60 2.12; N 0.19 2.85 1.32; N 2.38 -2.36 -0.07; Nb -2.84 0.56 -1.86; Nb 1.09 -2.87 -1.81; N -1.58 2.11 -2.44"}}}], "run_times": ["r²SCAN relaxations and elastic bands in our DFT code, for a hop into a vacancy, 3 runs (111 atoms): 34 to 56 s each on one H200.", "searches for lower electronic states, and single points in r²SCAN, PBEsol and RPBE, in our DFT code, 7 runs (111 to 112 atoms): 28 to 86 s each on one H200.", "a search for paths on the learned potential PET-MAD-S 1.6, 4 runs (111 atoms): 667 to 795 s each on 4 vCPUs (AMD EPYC).", "r²SCAN relaxations and elastic bands in our DFT code, for a hop into a vacancy, 5 runs (111 atoms): 18 to 37 s each on one H100.", "searches for lower electronic states, and single points in r²SCAN, PBEsol and RPBE, in our DFT code, 8 runs (111 to 112 atoms): 31 to 80 s each on one H100.", "r²SCAN relaxations in our DFT code, of a guest on the host's site, 4 runs (112 atoms): 112 to 159 s each on 8 vCPUs (AMD EPYC).", "r²SCAN relaxation of an element's crystal in our DFT code, 2 runs (1 to 2 atoms): 9 to 33 s each on 8 vCPUs (AMD EPYC).", "PBEsol relaxation of an element's crystal in our DFT code, 2 runs (1 to 2 atoms): 7 to 26 s each on 8 vCPUs (AMD EPYC).", "RPBE relaxation of an element's crystal in our DFT code, 2 runs (1 to 2 atoms): 6 to 28 s each on 8 vCPUs (AMD EPYC)."]}